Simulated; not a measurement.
{"series": "A free film of a compound in the phase α-PbO₂-type (Pbcn) with (110) faces, 5 layers of cations thick, at its crystal's own lattice, bare", "what_changes": "the compound", "about": "These values are gathered from the members' own records, and the series may have further members that aren't given here. A pair of members is compared in the methods that have both. The methods disagree on it if two put it in opposite orders, each by more than any stated margin, and it's otherwise too close to tell if one is within that margin. Signs are counted likewise. A percentage is null where the mean size is within the margin. Agreement between methods doesn't show that they're right.", "quantities": [{"quantity": "the mean surface energy of its two faces, in J/m²", "methods_and_checks": ["Single points, in VASP unless another code is named, on r²SCAN+rVV10 structures that the learned potential PET-MAD searched, at 0 K with static nuclei. One-shot HSE06 is HSE06's energy and levels on r²SCAN+rVV10's orbitals, without self-consistency. r²SCAN+rVV10's bare surface energies, as means over Wulff shapes, against 17 measured on oxides, nearly all by calorimetry on powders: 28% off on average (our mark is 25%), and 7 are too large in size; the changes between them are 79% off (mark 50%), and 37 of 49 go the right way. This missed our marks. The measurements disagree too: monoclinic ZrO2 has 3.45 J/m² by its heat of solution (Radha et al., 2009), and 1.93 by that of adsorbing water (Drazin and Castro, 2015). r²SCAN+rVV10's shifts of the outer atoms, against 18 from diffraction on TiO2, Al2O3, MgO and ZnO: 64% off on average (our mark is 40%), and 12 are too large in size; 16 of 18 have the right sign. This missed our marks. A search with twice the effort, from another seed, found a lower form, by over 0.02 J/m², in 0 of 40 bare films that keep their phase. The largest gain was 0.00 J/m², or 0% of their mean surface energy. The records give the forms so found, but a film with no such start may have missed as much."], "members": [{"member": "TiO2", "r²SCAN+rVV10": 1.405, "r²SCAN": 1.183, "PBEsol": 1.037, "LDA": 1.197, "one-shot HSE06": 1.014}, {"member": "SnO2", "r²SCAN+rVV10": 1.717, "r²SCAN": 1.507, "PBEsol": 1.35, "LDA": 1.532, "one-shot HSE06": 1.404}, {"member": "GeO2", "r²SCAN+rVV10": 1.708, "r²SCAN": 1.443, "PBEsol": 1.297, "LDA": 1.537, "one-shot HSE06": 1.296}], "agreement": {"margin": 0.02, "all methods": {"on_each_member's_sign": {"agree": 3, "disagree": 0}, "on_each_pair's_order": {"agree": 2, "disagree": 0, "too_close_to_tell": 1}}, "r²SCAN against r²SCAN+rVV10": {"on_each_member's_sign": {"agree": 3, "disagree": 0}, "on_each_pair's_order": {"agree": 2, "disagree": 0, "too_close_to_tell": 1}, "mean_difference": -0.232, "mean_absolute_difference_as_percent_of_the_mean_size": 14.4, "mean_absolute_difference_in_changes_between_members_as_percent_of_their_mean_size": 17.6}, "PBEsol against r²SCAN+rVV10": {"on_each_member's_sign": {"agree": 3, "disagree": 0}, "on_each_pair's_order": {"agree": 2, "disagree": 0, "too_close_to_tell": 1}, "mean_difference": -0.382, "mean_absolute_difference_as_percent_of_the_mean_size": 23.7, "mean_absolute_difference_in_changes_between_members_as_percent_of_their_mean_size": 14.1}, "LDA against r²SCAN+rVV10": {"on_each_member's_sign": {"agree": 3, "disagree": 0}, "on_each_pair's_order": {"agree": 2, "disagree": 0, "too_close_to_tell": 1}, "mean_difference": -0.188, "mean_absolute_difference_as_percent_of_the_mean_size": 11.7, "mean_absolute_difference_in_changes_between_members_as_percent_of_their_mean_size": 11.9}, "one-shot HSE06 against r²SCAN+rVV10": {"on_each_member's_sign": {"agree": 3, "disagree": 0}, "on_each_pair's_order": {"agree": 2, "disagree": 0, "too_close_to_tell": 1}, "mean_difference": -0.372, "mean_absolute_difference_as_percent_of_the_mean_size": 23.1, "mean_absolute_difference_in_changes_between_members_as_percent_of_their_mean_size": 31.7}}}, {"quantity": "the film's energy over the compound's usual crystal, in meV per cation", "methods_and_checks": ["Single points, in VASP unless another code is named, on r²SCAN+rVV10 structures that the learned potential PET-MAD searched, at 0 K with static nuclei. One-shot HSE06 is HSE06's energy and levels on r²SCAN+rVV10's orbitals, without self-consistency. r²SCAN+rVV10's bare surface energies, as means over Wulff shapes, against 17 measured on oxides, nearly all by calorimetry on powders: 28% off on average (our mark is 25%), and 7 are too large in size; the changes between them are 79% off (mark 50%), and 37 of 49 go the right way. This missed our marks. The measurements disagree too: monoclinic ZrO2 has 3.45 J/m² by its heat of solution (Radha et al., 2009), and 1.93 by that of adsorbing water (Drazin and Castro, 2015). r²SCAN+rVV10's shifts of the outer atoms, against 18 from diffraction on TiO2, Al2O3, MgO and ZnO: 64% off on average (our mark is 40%), and 12 are too large in size; 16 of 18 have the right sign. This missed our marks. A search with twice the effort, from another seed, found a lower form, by over 0.02 J/m², in 0 of 40 bare films that keep their phase. The largest gain was 0.00 J/m², or 0% of their mean surface energy. The records give the forms so found, but a film with no such start may have missed as much."], "members": [{"member": "TiO2", "r²SCAN+rVV10": 278.7, "r²SCAN": 237.6, "PBEsol": 202.5, "LDA": 231.9, "one-shot HSE06": 211.6}, {"member": "SnO2", "r²SCAN+rVV10": 457.5, "r²SCAN": 415.6, "PBEsol": 369.6, "LDA": 408.2, "one-shot HSE06": 399.8}, {"member": "GeO2", "r²SCAN+rVV10": 448.0, "r²SCAN": 403.2, "PBEsol": 362.7, "LDA": 404.9, "one-shot HSE06": 379.4}], "agreement": {"margin": 3.0, "all methods": {"on_each_member's_sign": {"agree": 3, "disagree": 0}, "on_each_pair's_order": {"agree": 3, "disagree": 0}}, "r²SCAN against r²SCAN+rVV10": {"on_each_member's_sign": {"agree": 3, "disagree": 0}, "on_each_pair's_order": {"agree": 3, "disagree": 0}, "mean_difference": -42.6, "mean_absolute_difference_as_percent_of_the_mean_size": 10.8, "mean_absolute_difference_in_changes_between_members_as_percent_of_their_mean_size": 2.1}, "PBEsol against r²SCAN+rVV10": {"on_each_member's_sign": {"agree": 3, "disagree": 0}, "on_each_pair's_order": {"agree": 3, "disagree": 0}, "mean_difference": -83.1, "mean_absolute_difference_as_percent_of_the_mean_size": 21.1, "mean_absolute_difference_in_changes_between_members_as_percent_of_their_mean_size": 6.5}, "LDA against r²SCAN+rVV10": {"on_each_member's_sign": {"agree": 3, "disagree": 0}, "on_each_pair's_order": {"agree": 3, "disagree": 0}, "mean_difference": -46.4, "mean_absolute_difference_as_percent_of_the_mean_size": 11.8, "mean_absolute_difference_in_changes_between_members_as_percent_of_their_mean_size": 3.5}, "one-shot HSE06 against r²SCAN+rVV10": {"on_each_member's_sign": {"agree": 3, "disagree": 0}, "on_each_pair's_order": {"agree": 3, "disagree": 0}, "mean_difference": -64.5, "mean_absolute_difference_as_percent_of_the_mean_size": 16.3, "mean_absolute_difference_in_changes_between_members_as_percent_of_their_mean_size": 6.1}}}, {"quantity": "the film's gap, in eV", "methods_and_checks": ["Single points, in VASP unless another code is named, on r²SCAN+rVV10 structures that the learned potential PET-MAD searched, at 0 K with static nuclei. One-shot HSE06 is HSE06's energy and levels on r²SCAN+rVV10's orbitals, without self-consistency. The crystals' ionisation energies in HSE06, one-shot or self-consistent, against 9 from photoemission on oxides and GaN: 7% off on average (our mark is 10%), and 3 are too large in size; the changes between them are 71% off (mark 50%), and 24 of 27 go the right way. This missed our marks. A search with twice the effort, from another seed, found a lower form, by over 0.02 J/m², in 0 of 40 bare films that keep their phase. The largest gain was 0.00 J/m², or 0% of their mean surface energy. The records give the forms so found, but a film with no such start may have missed as much. One-shot gaps are wider than self-consistent ones by 10% in TiO2, 32% in CeO2, and within 5% of them in our other compounds that had both."], "members": [{"member": "TiO2", "r²SCAN+rVV10": 3.02, "one-shot HSE06": 4.58}, {"member": "SnO2", "r²SCAN+rVV10": 1.7, "one-shot HSE06": 2.77}, {"member": "GeO2", "r²SCAN+rVV10": 2.41, "one-shot HSE06": 3.63}], "agreement": {"margin": 0.05, "one-shot HSE06 against r²SCAN+rVV10": {"on_each_member's_sign": {"agree": 3, "disagree": 0}, "on_each_pair's_order": {"agree": 3, "disagree": 0}, "mean_difference": 1.28, "mean_absolute_difference_as_percent_of_the_mean_size": 54.0, "mean_absolute_difference_in_changes_between_members_as_percent_of_their_mean_size": 37.1}}}, {"quantity": "the crystal's ionisation energy through the film's faces, as their mean, in eV", "methods_and_checks": ["Single points, in VASP unless another code is named, on r²SCAN+rVV10 structures that the learned potential PET-MAD searched, at 0 K with static nuclei. One-shot HSE06 is HSE06's energy and levels on r²SCAN+rVV10's orbitals, without self-consistency. The crystals' ionisation energies in HSE06, one-shot or self-consistent, against 9 from photoemission on oxides and GaN: 7% off on average (our mark is 10%), and 3 are too large in size; the changes between them are 71% off (mark 50%), and 24 of 27 go the right way. This missed our marks. A search with twice the effort, from another seed, found a lower form, by over 0.02 J/m², in 0 of 40 bare films that keep their phase. The largest gain was 0.00 J/m², or 0% of their mean surface energy. The records give the forms so found, but a film with no such start may have missed as much. One-shot gaps are wider than self-consistent ones by 10% in TiO2, 32% in CeO2, and within 5% of them in our other compounds that had both."], "members": [{"member": "TiO2", "r²SCAN+rVV10": 7.52, "one-shot HSE06": 8.19}, {"member": "SnO2", "r²SCAN+rVV10": 7.92, "one-shot HSE06": 8.78}, {"member": "GeO2", "r²SCAN+rVV10": 8.33, "one-shot HSE06": 9.17}], "agreement": {"margin": 0.05, "one-shot HSE06 against r²SCAN+rVV10": {"on_each_member's_sign": {"agree": 3, "disagree": 0}, "on_each_pair's_order": {"agree": 3, "disagree": 0}, "mean_difference": 0.79, "mean_absolute_difference_as_percent_of_the_mean_size": 10.0, "mean_absolute_difference_in_changes_between_members_as_percent_of_their_mean_size": 23.5}}}, {"quantity": "the mean surface stress, in N/m", "methods_and_checks": ["Single points, in VASP unless another code is named, on r²SCAN+rVV10 structures that the learned potential PET-MAD searched, at 0 K with static nuclei. One-shot HSE06 is HSE06's energy and levels on r²SCAN+rVV10's orbitals, without self-consistency. It hasn't been checked against measurements. A search with twice the effort, from another seed, found a lower form, by over 0.02 J/m², in 0 of 40 bare films that keep their phase. The largest gain was 0.00 J/m², or 0% of their mean surface energy. The records give the forms so found, but a film with no such start may have missed as much."], "members": [{"member": "TiO2", "r²SCAN+rVV10": -3.58}, {"member": "SnO2", "r²SCAN+rVV10": -1.31}, {"member": "GeO2", "r²SCAN+rVV10": -2.46}]}]}